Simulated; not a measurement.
{"formula": "K4(H6TeO6)(P4O12)·2H2O", "space_group": "C2/c", "property": "surface energy and band edges", "of": {"face": "(1 1 -2)", "termination": "H (out of H2O3), with O (out of K2HO2) at 0.79 Å, O at 1.15 Å, H at 1.34 Å, K2HO (out of K2HO2) at 1.69 Å, KO2P at 2.02 Å, HO3 (out of H2O3) at 2.29 Å and P at 2.72 Å beneath it as cut"}, "method": {"name": "r²SCAN on a slab, with HSE06 for the band edges that are marked so", "program": "dft", "known_error": "In our tests on ten faces, ionisation energies were on average 0.4 eV off in HSE06 and 0.8 in r²SCAN, and up to 1.1 and 1.7 too low (MgO), and seven faces' affinities 0.3 and 0.4 eV off on average, and up to 0.9 and 1.2; the surface energy is untested."}, "notes": ["The band edges are the crystal's own, and leave out the face's states in the gap.", "The cut isn't flat, but goes round some atoms.", "The cut breaks 13.9 K–O (2.73 to 3.31 Å) bonds per nm², besides 3.8 H···O (1.61 to 1.97 Å) hydrogen bonds, for the two new faces together.", "The slab is bare and stoichiometric. A learned potential (PET-OMat) chose its cut and starting positions, from which r²SCAN relaxed it, with its middle held. A reconstruction may have been missed.", "The values leave out spin–orbit coupling.", "The remaining notes are on the crystal's structure and ground state.", "The gap in r²SCAN is typically 20 to 30% too narrow, by our tests."], "caution": "Some of these results are doubtful; see the notes after them.", "structure": {"cell": {"a": 9.714, "b": 11.409, "c": 17.082, "beta": 99.28}, "sites": [["K", "4e", 0, 0.0742, 0.25], ["K", "4e", 0, 0.7071, 0.25], ["K", "8f", 0.1706, 0.3788, 0.5689], ["H", "8f", 0.0274, 0.1576, 0.0954], ["H", "8f", 0.111, 0.3194, 0.9778], ["H", "8f", 0.1317, 0.129, 0.9265], ["H", "8f", 0.1444, 0.1188, 0.5972], ["H", "8f", 0.2205, 0.3266, 0.9226], ["P", "8f", 0.0097, 0.3548, 0.3651], ["P", "8f", 0.2042, 0.4359, 0.2636], ["Te", "4a", 0, 0, 0], ["O", "8f", 0.0354, 0.4032, 0.0626], ["O", "8f", 0.083, 0.2392, 0.3695], ["O", "8f", 0.0987, 0.1052, 0.0775], ["O", "8f", 0.1008, 0.4521, 0.3286], ["O", "8f", 0.1204, 0.0431, 0.925], ["O", "8f", 0.1235, 0.3393, 0.2045], ["O", "8f", 0.1312, 0.2904, 0.9271], ["O", "8f", 0.1306, 0.1228, 0.5383], ["O", "8f", 0.1628, 0.1198, 0.6984], ["O", "8f", 0.2074, 0.4487, 0.7238]], "relaxed_in": "r²SCAN", "starting_structure": "a measured one from the Crystallography Open Database", "slab": {"atoms": 234, "thickness_A": 17.7, "surface_cell": {"a": 7.49, "b": 21.36, "gamma": 81.1}}}, "values": {"surface_energy_J_per_m2": 0.25, "ionisation_energy_eV": 6.92, "electron_affinity_eV": 2.2, "ionisation_energy_hse06_eV": 7.79, "electron_affinity_hse06_eV": 1.85, "gap_at_face_eV": 4.48, "filled_surface_states_above_valence_top_eV": 0.23, "tensile_surface_stress_averaged_over_directions_N_per_m": 0.3, "outer_atoms_move_out_from_slab_middle_A": {"H": -0.07}}, "ground_state": {"method": "r²SCAN", "program": "dft", "energy_above_hull_meV_per_atom": 28, "magnetic_order": "none"}, "notes_on_the_results": {"notes": ["Relaxing moves H atoms by up to 1.3 Å, so the values are of a face that has rearranged, and may no longer end as it was cut."]}, "run_times": {"this_property": ["The learned potential PET-OMat, first guess at the structure, which DFT may not use (78 atoms): 28 s on 4 vCPUs (AMD EPYC).", "The learned potential PET-OMat, screening and relaxations of candidate slabs, 5 runs: from 11 s (at most 128 atoms) to 20 min (at most 200 atoms, 7 faces) on 16 vCPUs, summing to 36 min.", "r²SCAN relaxation in a fixed cell, 6 runs (cell with vacuum): from 2.8 min (78 atoms, 9 k-points, 16 steps) to 7.3 min (156 atoms, 3 k-points, 16 steps) on 16 vCPUs (Intel Xeon), summing to 28 min.", "r²SCAN single point, 14 runs: from 6 s (78 atoms, 18 k-points) to 5.2 min (234 atoms, 6 k-points, cell with vacuum) on 16 vCPUs, summing to 23 min.", "r²SCAN single point with band energies, 5 runs: from 11 s (78 atoms, 9 k-points, bands at 1 k-point) to 13 min (234 atoms, 6 k-points, bands at 17 k-points, cell with vacuum) on 16 vCPUs (Intel Xeon), summing to 27 min.", "HSE06 single point with band energies (78 atoms, 9 k-points, bands at 1 k-point): 58 s on 32 vCPUs (Intel Xeon).", "HSE06 single point, 3 runs (cell with vacuum): from 89 s (78 atoms, 4 k-points) to 7.3 min (156 atoms, 2 k-points) on 16 vCPUs (Intel Xeon), summing to 15 min.", "Together these used 35 vCPU-hours.", "These runs were for 3 cuts of its faces together."]}}